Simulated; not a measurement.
{"formula": "NiAl3", "space_group": "Pnma", "property": "plasma frequency and Fermi velocity", "method": {"name": "r²SCAN", "program": "The DFT code and BoltzTraP2 26.3.1", "known_error": "In our tests on 28 metals, its plasma frequencies missed the measured ones by 13% in the median and were mostly too high, most of all in the magnets Fe and FeSn, at 1.7 and 2.6 times the measured."}, "notes": ["BoltzTraP2 interpolated the bands from 2710 irreducible k-points. The sums over the Fermi surface are at 300 K, without spin–orbit coupling. The plasma frequency is Drude's, unscreened. All electrons are taken to have one mean free path λ, which isn't calculated. Correlations that make electrons heavier are left out."], "structure": {"cell": {"a": 6.587, "b": 7.306, "c": 4.761}, "sites": [["Ni", "4c", 0.1297, 0.25, 0.0559], ["Al", "4c", 0.4902, 0.25, 0.9159], ["Al", "8d", 0.1707, 0.5568, 0.8657]], "relaxed_in": "r²SCAN", "starting_structure": "a calculated one from the Materials Project"}, "values": {"plasma_frequency_eV": 4.91, "rms_fermi_velocity_1e5_m_per_s": 6.99, "resistivity_times_mean_free_path_1e-16_ohm_m2": 15.5, "lowest_plasma_frequency_eV": 4.66, "highest_plasma_frequency_eV": 5.3, "resistivity_times_mean_free_path_along_best_axis_1e-16_ohm_m2": 13.1, "resistivity_times_mean_free_path_along_worst_axis_1e-16_ohm_m2": 18.4}, "ground_state": {"method": "r²SCAN", "program": "dft", "energy_above_hull_meV_per_atom": 0, "magnetic_order": "none"}, "notes_on_the_results": {"notes": ["The plasma frequency is 5.30 eV along b, 4.73 along c and 4.66 along a, with a root mean square of 4.91.", "The resistivity times λ is 13.1 × 10⁻¹⁶ Ω m² along b, 15.8 along c and 18.4 along a, with a harmonic mean of 15.5."]}, "run_times": {"this_property": ["r²SCAN single point with band energies, 11 runs (16 atoms, 200 k-points): from 6 s (bands at 69 k-points) to 62 s (bands at 903 k-points) on 16 vCPUs, summing to 4.7 min.", "BoltzTraP2, band interpolation and Boltzmann transport, 5 runs (16 atoms, 6 bands): from 9 s (69 irreducible k-points) to 65 s (2,710 irreducible k-points) on 4 vCPUs (AMD EPYC), summing to 1.8 min.", "Together these used 82 vCPU-minutes."]}}